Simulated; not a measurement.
{"formula": "NaCu2MnBr6", "space_group": "C2/c", "property": "plasma frequency and Fermi velocity", "method": {"name": "r²SCAN+U+rVV10 (U = 1.7 eV on Mn)", "program": "The DFT code and BoltzTraP2 26.3.1", "known_error": "In our tests on 28 metals, its plasma frequencies missed the measured ones by 13% in the median and were mostly too high, most of all in the magnets Fe and FeSn, at 1.7 and 2.6 times the measured."}, "notes": ["BoltzTraP2 interpolated the bands from 2399 irreducible k-points. The sums over the Fermi surface are at 300 K, without spin–orbit coupling. The plasma frequency is Drude's, unscreened. All electrons are taken to have one mean free path λ, which isn't calculated. Correlations that make electrons heavier are left out.", "These figures depend on the U, and this method can leave a real Mott insulator metallic.", "These are the figures of the magnetic order that is given, and can change much with that order.", "The remaining notes are on the crystal's structure and ground state.", "r²SCAN binds monovalent Cu in halides too weakly against divalent Cu and the metal, by 0.3 to 0.5 eV for each Cu atom in our tests against measurement. So it makes the real CuCl, CuBr and CuI unstable, and halides with less Cu too stable.", "r²SCAN+U+rVV10 can choose the wrong magnetic order, or give one to a crystal that really has none."], "caution": "The crystal's structure or ground state is in some doubt; see the notes after the results.", "structure": {"cell": {"a": 12.531, "b": 12.147, "c": 6.839, "beta": 100.05}, "sites": [["Na", "4e", 0, 0.0852, 0.25], ["Cu", "8f", 0.1746, 0.4151, 0.2936], ["Mn", "4e", 0, 0.74, 0.25], ["Br", "8f", 0.1203, 0.2556, 0.0998], ["Br", "8f", 0.1263, 0.0976, 0.6414], ["Br", "8f", 0.1309, 0.4136, 0.6238]], "relaxed_in": "r²SCAN+U+rVV10 (U = 1.7 eV on Mn)", "starting_structure": "a calculated one from the Alexandria database"}, "values": {"plasma_frequency_eV": 0.91, "rms_fermi_velocity_1e5_m_per_s": 1.22, "resistivity_times_mean_free_path_1e-16_ohm_m2": 81.3, "lowest_plasma_frequency_eV": 0.6, "highest_plasma_frequency_eV": 1.07, "resistivity_times_mean_free_path_along_best_axis_1e-16_ohm_m2": 63.1, "resistivity_times_mean_free_path_along_worst_axis_1e-16_ohm_m2": 144, "spin_polarisation_of_current_percent": 100}, "ground_state": {"method": "r²SCAN+U+rVV10", "program": "dft", "energy_above_hull_meV_per_atom": 52, "magnetic_order": "ferrimagnetic"}, "notes_on_the_results": {"notes": ["The plasma frequency is 1.07 eV at 7° from a, 1.00 at 7° from the normal to the ab plane and 0.60 along b, with a root mean square of 0.91.", "The resistivity times λ is 63.1 × 10⁻¹⁶ Ω m² normal to the bc plane, 70.9 along c and 144 along b, with a harmonic mean of 81.3.", "The mean plasma frequency is 0.91 eV for the majority spin and 0.00 eV for the minority spin, which add in squares. In these sums the two spins have 0.54 and 0.00 states per eV and atom. With one relaxation time, the current's spin polarisation is 100%, in favour of the majority spin.", "The remaining notes are on the crystal's structure and ground state.", "The crystal comes out as a metal with its U, which suits insulators: a U favours moments, and an order of charges or orbitals that would open a gap can be missed."]}, "run_times": {"this_property": ["r²SCAN+U+rVV10 single point with band energies, 18 runs (20 atoms, 192 k-points, spin-polarised): from 98 s (bands at 300 k-points) to 5.3 min (bands at 320 k-points) on 16 vCPUs (Intel Xeon), summing to 55 min.", "BoltzTraP2, band interpolation and Boltzmann transport, 5 runs (20 atoms): from 3 s (15 bands, 115 irreducible k-points) to 45 s (16 bands, 2,399 irreducible k-points) on 4 vCPUs (AMD EPYC), summing to 65 s.", "Together these used 15 vCPU-hours."]}}